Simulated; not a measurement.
{"formula": "MgFe2Al9", "space_group": "P6/mmm", "property": "Bader charges", "method": {"name": "r²SCAN, with Bader's analysis of the density", "program": "our DFT code", "known_error": "In our tests on over 100 crystals, our DFT code's and VASP's mean charges of an element differed by 0.01 e in the median, and by about 0.3 e at most, in perchlorates, where our DFT code's match a calculation with all the electrons."}, "notes": ["Sites are numbered by element in the order of the structure's list, and are given only where an element's atoms differ by 0.05 e or more.", "A Bader charge is not an oxidation state: in a salt it's usually smaller, and in an alloy it also counts how the atoms share the space.", "Our own script averages the atoms' charges, and gives any maximum of the density on a bond between two like atoms of a non-metal or metalloid to those atoms.", "Electrons between the atoms, as in an electride, count as an atom's unless the density has a maximum there.", "The remaining notes are on the crystal's structure and ground state.", "r²SCAN puts the magnetic metals Cr, Fe and Co too low in energy beside many of their compounds, so one that has been made can seem unstable, most of all where that element is among its competing phases.", "r²SCAN can give a metal moments that are too large, or that the real one lacks, and can choose the wrong order."], "structure": {"cell": {"a": 8.236, "c": 3.268}, "sites": [["Mg", "1a", 0, 0, 0], ["Fe", "2c", "1/3", "2/3", 0], ["Al", "3f", 0.5, 0, 0], ["Al", "6m", 0.1987, 0.3974, 0.5]], "relaxed_in": "r²SCAN", "starting_structure": "a guess, made by putting other elements into another crystal's structure, and relaxing or resizing it with learned potentials"}, "values": {"mean_charges_e": {"Mg": 1.39, "Fe": -4.32, "Al": 0.81}, "charges_of_unlike_sites_e": {"Al1": 1.39, "Al2": 0.51}, "mean_basin_volumes_Å3": {"Mg": 9.3, "Fe": 29.9, "Al": 13.6}}, "ground_state": {"method": "r²SCAN", "program": "our DFT code", "energy_above_hull_meV_per_atom": 60, "magnetic_order": "antiferromagnetic"}, "run_times": {"this_property": ["Our DFT code, r²SCAN single point with Bader charges (24 atoms, 288 k-points, spin-polarised): 94 s on 16 vCPUs (AMD EPYC)."]}}